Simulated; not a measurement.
{"formula": "Sn(AsO4)F", "space_group": "Pnma", "property": "electric field gradients and quadrupole couplings", "method": {"name": "r²SCAN", "program": "dft", "known_error": "In our tests on 74 crystals, 83 quadrupole couplings of various elements lay typically 10% from the measured ones, and within 25% four times in five, though small ones can be far off."}, "notes": ["The gradients are for atoms at rest. Vzz is the tensor's principal value of largest size. A coupling is the size of eQVzz/h, for the isotope's tabulated quadrupole moment Q (Stone, IAEA, INDC(NDS)-0833, 2021). A site's number counts its element's sites in the structure's order.", "Spin–orbit coupling is left out, which can move the gradients at and beside Sn. In our tests it moved some heavy elements' by next to nothing, and Bi's in Bi₂Se₃ by over half.", "The remaining notes are on the crystal's structure and ground state.", "The gap in r²SCAN is typically 20 to 30% too narrow, by our tests."], "caution": "Some of these results are doubtful; see the notes after them.", "structure": {"cell": {"a": 7.867, "b": 6.596, "c": 7.503}, "sites": [["Sn", "4c", 0.1234, 0.25, 0.2479], ["As", "4c", 0.3732, 0.25, 0.8711], ["O", "4c", 0.0532, 0.25, 0.5062], ["O", "4c", 0.1934, 0.25, 0.9911], ["O", "8d", 0.1262, 0.5519, 0.2312], ["F", "4c", 0.3732, 0.25, 0.3324]], "relaxed_in": "r²SCAN", "starting_structure": "a guess, made by putting other elements into another crystal's structure, and relaxing or resizing it with learned potentials"}, "values": {"sites": {"Sn": {"Vzz_1e21_V_per_m2": 18.9, "asymmetry": 0.21}, "As": {"Vzz_1e21_V_per_m2": 2.27, "asymmetry": 0.85, "Vzz_axis": "at 54° to its shortest bond (to O)", "isotope": "75As", "quadrupole_coupling_size_MHz": 17.0, "highest_NQR_line_MHz": 9.49}, "O1": {"Vzz_1e21_V_per_m2": 14.7, "asymmetry": 0.32, "isotope": "17O", "quadrupole_coupling_size_MHz": 9.1, "highest_NQR_line_MHz": 2.68}, "O2": {"Vzz_1e21_V_per_m2": 15.0, "asymmetry": 0.41, "isotope": "17O", "quadrupole_coupling_size_MHz": 9.28, "highest_NQR_line_MHz": 2.7}, "O3": {"Vzz_1e21_V_per_m2": 14.9, "asymmetry": 0.35, "isotope": "17O", "quadrupole_coupling_size_MHz": 9.19, "highest_NQR_line_MHz": 2.7}, "F": {"Vzz_1e21_V_per_m2": 14.4, "asymmetry": 0.21}}}, "ground_state": {"method": "r²SCAN", "program": "dft", "energy_above_hull_meV_per_atom": 0, "magnetic_order": "none"}, "notes_on_the_results": {"notes": ["By Löwdin's projections, As's p orbital along the axis of Vzz holds 0.64 electrons, and the two across it 0.65 each on average. These counts move charge from anions to cations, so they compare only between sites with like neighbours, and to about 0.03 electron. In our tests an imbalance of under 0.2 electron followed the gradient poorly.", "Where the asymmetry is near 1, Vzz's sign and axis say little."]}, "run_times": {"this_property": ["r²SCAN single point with electric field gradients (28 atoms, 120 k-points): 14 s on 16 vCPUs (AMD EPYC).", "r²SCAN single point (28 atoms, 120 k-points): 16 s on 16 vCPUs (AMD EPYC).", "Together these used 8.0 vCPU-minutes."]}}